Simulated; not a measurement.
{"formula": "Yb2OsB6", "space_group": "Pbam", "property": "Bader charges", "method": {"name": "r²SCAN, with Bader's analysis of the density", "program": "our DFT code", "known_error": "In our tests on over 100 crystals, our DFT code's and VASP's mean charges of an element differed by 0.01 e in the median, and by about 0.3 e at most, in perchlorates, where our DFT code's match a calculation with all the electrons."}, "notes": ["Sites are numbered by element in the order of the structure's list, and are given only where an element's atoms differ by 0.05 e or more.", "A Bader charge is not an oxidation state: in a salt it's usually smaller, and in an alloy it also counts how the atoms share the space.", "Our own script averages the atoms' charges, and gives any maximum of the density on a bond between two like atoms of a non-metal or metalloid to those atoms.", "Electrons between the atoms, as in an electride, count as an atom's unless the density has a maximum there.", "The values leave out spin–orbit coupling.", "The remaining notes are on the crystal's structure and ground state.", "r²SCAN binds trivalent Yb too weakly, by about 0.6 eV for each Yb atom beyond its usual error, and divalent YbCl₂ by 0.4, in our tests against measurement. It also puts Yb's filled 4f levels too high, which narrows the gap of a compound of divalent Yb or closes it.", "r²SCAN can give a metal moments that are too large, or that the real one lacks, and can choose the wrong order."], "caution": "The crystal's structure or ground state is in some doubt; see the notes after the results.", "structure": {"cell": {"a": 9.072, "b": 11.44, "c": 3.594}, "sites": [["Yb", "4g", 0.0574, 0.1298, 0], ["Yb", "4g", 0.1778, 0.4144, 0], ["Os", "4g", 0.1381, 0.6795, 0], ["B", "4h", 0.0185, 0.288, 0.5], ["B", "4h", 0.0534, 0.5669, 0.5], ["B", "4h", 0.0993, 0.9721, 0.5], ["B", "4h", 0.1302, 0.815, 0.5], ["B", "4h", 0.2085, 0.2348, 0.5], ["B", "4h", 0.2505, 0.0809, 0.5]], "relaxed_in": "r²SCAN", "starting_structure": "a calculated one from the Materials Project"}, "values": {"mean_charges_e": {"Yb": 1.56, "Os": -0.09, "B": -0.5}, "charges_of_unlike_sites_e": {"Yb1": 1.51, "Yb2": 1.61, "B1": -0.48, "B2": -0.42, "B3": -0.67, "B4": -0.47, "B5": -0.48, "B6": -0.5}, "mean_basin_volumes_Å3": {"Yb": 12.4, "Os": 15.7, "B": 8.8}}, "ground_state": {"method": "r²SCAN", "program": "our DFT code", "energy_above_hull_meV_per_atom": 0, "magnetic_order": "antiferromagnetic", "kind_of_order_is_decided_in_this_method": false}, "notes_on_the_results": {"notes": ["The remaining notes are on the crystal's structure and ground state.", "The magnetic order is undecided, since the lowest states are too close to rank with confidence.", "Spin–orbit coupling takes the ground state's density of states at the Fermi level from 0.78 to 0.95 per eV per atom. So large a change may come from a sharp peak, and is then unreliable."]}, "run_times": {"this_property": ["Our DFT code, r²SCAN single point with Bader charges, with its SCF unconverged (36 atoms, 240 k-points, spin-polarised): 12 min on 16 vCPUs (AMD EPYC).", "Our DFT code, r²SCAN single point with Bader charges (36 atoms, 240 k-points, spin-polarised): 22 min on 32 vCPUs (AMD EPYC).", "Together these used 15 vCPU-hours."]}}